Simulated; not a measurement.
{"formula": "BaAg2InGe", "space_group": "Imm2", "property": "orbital make-up of the electronic states", "method": {"name": "r²SCAN, with Löwdin's projections of the states", "program": "our DFT code", "known_error": "In our tests on 61 crystals, our DFT code and VASP agreed within 0.05 eV on a centre and 1 point on a share nine times in ten, but another choice of orbitals often changes a share by 10 to 60% of itself, and typically moves a centre by 0.1 eV, or by 0.3 for an early metal's d and 0.7 for a metal's p."}, "notes": ["Our DFT code projects the states on free atoms' orbitals, made orthogonal by Löwdin's method, and our own script averages over energy, so counts and shares are approximate.", "A shell's centre is the mean energy of the middle 80% of its filled states, over all its element's atoms, and its marks are the means around their 10% and 90% points. Its count includes its share of the bonds, so a formally empty shell has one too.", "Energies are from the Fermi level, and states are counted down to −12 eV, or −17 for Ba 5p, In 5s, In 5p, Ge 4s and Ge 4p. A shell may have gaps between its marks, so its centre is a mean and needn't be a level. Weight in a distant band can pull a mark far out, and the centre too.", "Densities of states are of both spins, and are converged to about 5%, except beside narrow peaks and in dips. Those at the Fermi level are averaged over about 0.1 eV, so beside a steep edge they take in its tail.", "The rest of the states lies in shells that aren't named, such as most elements' outer s, or in no orbital, as between the atoms. Most metals' empty p shells aren't projected on, so their neighbours' counts and shares take in part of that weight.", "The empty d shell of Ba is projected on for the shares, and not for the counts.", "The d shell of Ba is wide enough to take in part of the neighbours' states, so its weight at the Fermi level can be too high.", "These states are calculated without spin–orbit coupling, which would split Ba 5p and In 5p."], "structure": {"cell": {"a": 4.501, "b": 4.681, "c": 11.822}, "sites": [["Ba", "2a", 0, 0, 0], ["Ag", "2a", 0, 0, 0.3852], ["Ag", "2b", 0, 0.5, 0.7274], ["In", "2b", 0, 0.5, 0.2508], ["Ge", "2a", 0, 0, 0.6108]], "relaxed_in": "r²SCAN", "starting_structure": "a calculated one from the Alexandria database"}, "values": {"filled_shells": {"Ba 5p": {"electrons_per_atom": 6.0, "centre_eV": -13.84, "lower_mark_eV": -14.0, "upper_mark_eV": -13.3}, "Ag 4d": {"electrons_per_atom": 9.8, "centre_eV": -4.99, "lower_mark_eV": -5.6, "upper_mark_eV": -4.1}, "In 5s": {"electrons_per_atom": 1.4, "centre_eV": -5.45, "lower_mark_eV": -8.8, "upper_mark_eV": -1.5}, "In 5p": {"electrons_per_atom": 2.4, "centre_eV": -2.82, "lower_mark_eV": -7.9, "upper_mark_eV": -0.7}, "Ge 4s": {"electrons_per_atom": 1.5, "centre_eV": -8.39, "lower_mark_eV": -9.6, "upper_mark_eV": -3.3}, "Ge 4p": {"electrons_per_atom": 3.4, "centre_eV": -2.47, "lower_mark_eV": -5.9, "upper_mark_eV": -0.6}}, "states_at_the_fermi_level_per_eV_per_atom": 0.42, "mean_states_per_eV_per_atom_in_ranges_from_the_fermi_level": {"−1.5 to 0 eV": 0.41, "−0.3 to 0 eV": 0.29, "0 to 0.3 eV": 0.4, "0 to 1.5 eV": 0.34}, "shares_at_the_fermi_level_percent": {"Ba 5d": 32, "Ge 4p": 22, "In 5p": 13, "Ag 4d": 4, "In 5s": 4, "Ge 4s": 2, "the rest": 24}, "states_at_the_fermi_level_per_eV_per_atom_of_its_element": {"Ba 5d": 0.67, "Ag 4d": 0.04, "In 5s": 0.074, "In 5p": 0.27, "Ge 4s": 0.04, "Ge 4p": 0.47}}, "ground_state": {"method": "r²SCAN", "program": "our DFT code", "energy_above_hull_meV_per_atom": 24, "magnetic_order": "none"}, "notes_on_the_results": {"notes": ["Within 1.5 eV of the Fermi level the density of states, per eV and atom and averaged over about 0.1 eV, is highest (0.54) at −1.05 eV. Within 1.5 eV of the Fermi level it is lowest (0.25) at +1.10 eV."]}, "run_times": {"this_property": ["Our DFT code, r²SCAN single point with density of states, 2 runs (5 atoms, 9×9×9 k-mesh, 16×16×16 k-mesh for the density of states): 38 to 40 s each on 16 vCPUs (AMD EPYC).", "Of these, the runs added for the analysis of the shells (methods run: r²SCAN) used 10 vCPU-minutes.", "Of these, the runs added for the analysis of the Fermi level (methods run: r²SCAN) used 11 vCPU-minutes.", "A calculation may also rest on runs that weren't added for it."]}}